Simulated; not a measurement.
{"formula": "TiZnGaAl", "space_group": "Pmmm", "property": "electron–phonon coupling and superconductivity", "method": {"name": "Harmonic phonons and their coupling to the electrons by linear response in r²SCAN, without spin–orbit coupling, and then the isotropic Eliashberg equations, with an assumed μ* of 0.13, the conventional value (arXiv:cond-mat/9604124), which we take at the phonons' root mean square energy", "program": "dft", "known_error": "In our tests on 39 superconductors it gave 0.3 to 5.5 times the measured transition temperature, and typically 1.3 times, on 20 its λ was typically 1.5 times the value inferred from experiment, and a few metals that hardly superconduct, or don't, got transitions of up to 12 K."}, "notes": ["The mesh of phonons stands for a supercell 12 Å wide. The electrons' smearing of 0.4 eV, with which the phonons were calculated, can hide a weak charge-density wave. For the sums over the Fermi surface, the phonons and their coupling were interpolated onto a much denser mesh.", "A transition temperature of zero means that none was found down to 0.1 K."], "caution": "Some of these results are doubtful; see the notes after them.", "structure": {"cell": {"a": 3.865, "b": 3.907, "c": 3.944}, "sites": [["Ti", "1a", 0, 0, 0], ["Zn", "1g", 0, 0.5, 0.5], ["Ga", "1f", 0.5, 0.5, 0], ["Al", "1d", 0.5, 0, 0.5]], "relaxed_in": "r²SCAN", "starting_structure": "a calculated one from the Alexandria database"}, "values": {"electron_phonon_coupling_lambda": 0.16, "lambda_by_the_element_that_moves": {"Ti": 0.05, "Zn": 0.03, "Ga": 0.03, "Al": 0.04}, "three_lowest_branches_share_of_lambda_percent": 18, "most_strongly_coupled_share_of_the_zone_that_gives_half_of_lambda_percent": 40, "superconducting_temperature_K": 0.0, "superconducting_temperature_at_other_mu_star_K": {"0.10": 0, "0.16": 0}, "superconducting_temperature_anisotropic_K": 0.0, "sommerfeld_coefficient_with_phonon_enhancement_mJ_per_K2_per_mol_of_formula_units": 3.1, "states_of_both_spins_at_fermi_level_per_eV_per_atom": 0.28, "plasma_energy_eV": 5.2, "root_mean_square_fermi_speed_1e6_m_per_s": 0.74, "coupling_weighted_logarithmic_mean_phonon_energy_meV": 26, "coupling_weighted_root_mean_square_phonon_energy_meV": 29, "lambda_times_mean_square_phonon_energy_meV2": 130, "phonon_energy_below_which_half_of_lambda_lies_meV": 30, "highest_phonon_energy_meV": 44}, "ground_state": {"method": "r²SCAN", "program": "dft", "energy_above_hull_meV_per_atom": 0, "magnetic_order": "none"}, "notes_on_the_results": {"notes": ["With an eighth of the points on the mesh for the Fermi surface, λ comes out within 1%. The full mesh's density of states is within 3% of the converged one. The phonons' own mesh wasn't refined. The phonons were calculated directly at none of the wavevectors that would double the primitive cell, so an instability there could be missed."]}, "run_times": {"this_property": ["r²SCAN single point (4 atoms, 150 k-points): 5 s on 4 vCPUs (Intel Xeon).", "r²SCAN relaxation (4 atoms, 640 k-points, 4 steps): 22 s on 4 vCPUs (Intel Xeon).", "r²SCAN relaxation (4 atoms, 3,456 k-points, 4 steps): 21 s on 16 vCPUs (Intel Xeon).", "r²SCAN DFPT electron–phonon coupling with its ground state, Boltzmann resistivity and Eliashberg equations (4 atoms, 9×9×9 k-mesh, 3×3×3 q-mesh, 22×22×22 fine k- and q-mesh): 6.2 min on 60 vCPUs (Intel Xeon).", "Together these used 6.4 vCPU-hours."]}}